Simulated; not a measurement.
{"formula": "TaNb4Cu4Si4", "space_group": "I4/m", "property": "Bader charges", "method": {"name": "r²SCAN, with Bader's analysis of the density", "program": "our DFT code", "known_error": "In our tests on over 100 crystals, our DFT code's and VASP's mean charges of an element differed by 0.01 e in the median, and by about 0.3 e at most, in perchlorates, where our DFT code's match a calculation with all the electrons."}, "notes": ["A Bader charge is not an oxidation state: in a salt it's usually smaller, and in an alloy it also counts how the atoms share the space.", "Our own script averages the atoms' charges, and gives any maximum of the density on a bond between two like atoms of a non-metal or metalloid to those atoms.", "Electrons between the atoms, as in an electride, count as an atom's unless the density has a maximum there.", "The values leave out spin–orbit coupling."], "structure": {"cell": {"a": 10.164, "c": 3.592}, "sites": [["Ta", "2a", 0, 0, 0], ["Nb", "8h", 0.3046, 0.3705, 0], ["Cu", "8h", 0.1036, 0.581, 0], ["Si", "8h", 0.0585, 0.2534, 0]], "relaxed_in": "r²SCAN", "starting_structure": "a calculated one, made by putting other elements into a structure from the Materials Project or the Crystallography Open Database and relaxing it with the learned potential PET-OMat"}, "values": {"mean_charges_e": {"Ta": 0.66, "Nb": 0.96, "Cu": -0.28, "Si": -0.84}, "mean_basin_volumes_Å3": {"Ta": 16.0, "Nb": 14.6, "Cu": 12.2, "Si": 15.5}}, "ground_state": {"method": "r²SCAN", "program": "our DFT code", "energy_above_hull_meV_per_atom": 0, "magnetic_order": "none"}, "run_times": {"this_property": ["Our DFT code, r²SCAN single point with Bader charges (13 atoms, 648 k-points): 20 s on 16 vCPUs (AMD EPYC)."]}}